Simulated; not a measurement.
{"formula": "PdGeS3", "space_group": "C2/m", "property": "point defect", "of": {"defect": "Al on Ge's site"}, "method": {"name": "r²SCAN+rVV10 supercell at one k-point, searched from several starting structures in PBEsol, corrected for its size, and set against HSE06's band edges", "program": "VASP 6.6.1, with our DFT code for the band edges and the permittivity, and pydefect 0.10.1 for the correction", "known_error": "Twenty-four acceptors' levels were 0.26 eV from measured ones on average, and mostly too deep; formation energies were 0.5 eV off for Schottky and Frenkel pairs, nearly all in halides, and a like calculation of neutral oxygen vacancies was 0.8 eV off."}, "notes": ["Charges from +1 to −1 were calculated, in a supercell of 50 atoms whose images lie 9.9 Å apart. There, at one mean-value k-point, away from Γ, VASP relaxed eight defect structures with PBEsol, and then, with r²SCAN+rVV10, the best at each charge that the defect held. A relaxation stops, often at its first step in the second functional, once it is predicted to gain under 4 meV more in the first or 8 meV in the second, and that gain is counted. One that runs out of steps may have up to 50 meV left. The size correction (after Kumagai and Oba) uses a static permittivity of 5.9 to 11.2 by axis.", "This method has missed carriers that trap themselves on low-spin Co in its oxides, so it may miss one on Pd here, and a level near a band edge may in truth be deeper.", "The remaining notes are on the crystal's structure and ground state.", "The gap in r²SCAN+rVV10 is typically 20 to 30% too narrow, by our tests."], "caution": "Some of these results are doubtful; see the notes after them.", "structure": {"cell": {"a": 14.185, "b": 3.462, "c": 9.102, "beta": 106.76}, "sites": [["Pd", "4i", 0.1137, 0, 0.4724], ["Ge", "4i", 0.4145, 0, 0.1917], ["S", "4i", 0.1289, 0, 0.9679], ["S", "4i", 0.3227, 0, 0.3543], ["S", "4i", 0.4221, 0, 0.7073]], "relaxed_in": "r²SCAN+rVV10", "starting_structure": "a calculated one from the Materials Project"}, "values": {"host_band_gap_eV": 2.23, "stable_charges": [0, -1], "transition_levels": [{"charges": "0/-1", "above_valence_band_eV": 0.14, "below_conduction_band_eV": 2.08, "kind": "probably a shallow acceptor"}], "formation_energy_with_fermi_level_at_valence_band_top_eV": {"0": 1.57, "-1": 1.71}, "formation_energy_with_fermi_level_in_mid_gap_eV": 0.6, "growth_for_these_energies": {"favours_the_defect": "most", "chemical_potentials_from_elements_at_0_K_eV": {"Al": -3.02, "Ge": -1.03}, "in_equilibrium_with": ["solid PdS from the Materials Project", "solid Al₂S₃ from the Materials Project", "solid PdS₂ from the Materials Project"]}, "unpaired_electrons": {"0": 1, "-1": 0}}, "ground_state": {"method": "r²SCAN+rVV10", "program": "our DFT code", "energy_above_hull_meV_per_atom": 0, "magnetic_order": "none"}, "notes_on_the_results": {"notes": ["Aligned by the mean electrostatic potential, HSE06's valence-band top lies 0.54 eV below r²SCAN+rVV10's, and its conduction-band bottom 0.36 eV above r²SCAN+rVV10's, whose gap is 1.32 eV with the supercell's settings. Unless it is said below, a deep level stays put while those edges move, so its depth changes by that edge's shift.", "At a charge of 0 the hole has a wide orbital made of the band's own states, so that hole's energy is counted from the valence-band top, and moves with it from r²SCAN to HSE06.", "At a charge of −1, it has 4 S at 2.25 Å, where Ge had 4 S at 2.23 Å. At a charge of 0, with one unpaired electron and 52% of the atoms' spin on two S and four Pd, it has 4 S at 2.25 Å, where Ge had 4 S at 2.23 Å.", "These further numbers aren't settled. A state at a charge of +1 isn't counted, since some of the charge is in a band. If it is counted, then by r²SCAN+rVV10's own states, at +1, 0 and −1, (+1/−1) lies 0.19 eV above the valence-band top. A carrier in a wide orbital is counted from its band edge there, and moves with it from r²SCAN to HSE06. The energy of a hole in a wide orbital depends on the cell. At its one k-point, the perfect crystal's highest filled level lies 0.17 eV below the valence-band top. At a charge of 0 the search for a trapped hole found one that is bound by 0.48 eV, but only 17% of it lies on its leading atom. The distortion that traps the hole costs 0.23 eV, so that its light would peak at 1.51 eV.", "With the Fermi level less than 0.51 eV below the conduction-band bottom its energy is below zero, so it would form until it had pushed the Fermi level back.", "The level (0/−1) is probably shallow, since nearly all of its depth is the correction for the cell's size. Only the nearest neighbours are listed, so longer bonds may be left out."]}, "run_times": {"this_property": ["Our DFT code, r²SCAN single point, 2 runs (10 atoms): 12 s (60 k-points) and 22 s (225 k-points) on 4 vCPUs (AMD EPYC).", "Our DFT code, r²SCAN single point with band energies (10 atoms, 60 k-points, bands at 104 k-points): 7 s on 16 vCPUs (AMD EPYC).", "Our DFT code, r²SCAN single point with band energies, 3 runs (10 atoms): from 9 s (96 k-points, bands at 4 k-points) to 12 s (60 k-points, bands at 52 k-points) on 4 vCPUs (AMD EPYC), summing to 33 s.", "Our DFT code, HSE06 single point with band energies (10 atoms, 81 k-points, bands at 5 k-points): 1.8 min on 16 vCPUs (AMD EPYC).", "Our DFT code, r²SCAN DFPT Γ-point phonons, permittivity and Born charges with their ground state (10 atoms, 81 k-points, 192-point k-mesh for the density and further k-points of its own for the field's response): 65 s on 16 vCPUs (AMD EPYC).", "pydefect, finite-size charge corrections, 12 runs: 2 to 4 s each on 4 vCPUs (AMD EPYC), summing to 33 s.", "Its runs, timed or not, include those on the perfect crystal, and any on an element, but not those behind its hull of competing phases."]}}